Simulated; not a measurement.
{"formula": "Ag", "space_group": "P6_3/mmc", "property": "electric field gradients and quadrupole couplings", "method": {"name": "r²SCAN", "program": "dft", "known_error": "In our tests on 74 crystals, 83 quadrupole couplings of various elements lay typically 10% from the measured ones, and within 25% four times in five, though small ones can be far off."}, "caution": "Some of these results are doubtful; see the notes after them.", "values": {"sites": null}, "structure": {"cell": {"a": 2.898, "c": 4.764}, "sites": [["Ag", "2c", "1/3", "2/3", 0.25]], "relaxed_in": "r²SCAN", "starting_structure": "a measured one from the Crystallography Open Database"}, "ground_state": {"method": "r²SCAN", "program": "dft", "energy_above_hull_meV_per_atom": 4, "magnetic_order": "none"}, "notes_on_the_results": {"notes": ["The gradients are for atoms at rest. Vzz is the tensor's principal value of largest size, in 10²¹ V/m², and η its asymmetry. None is given as a value, since a gradient at Ag didn't settle.", "The gradient at Ag didn't settle, since its Vzz of about −0.11 changes by 0.06 on a coarser mesh of k-points.", "The remaining notes are on the crystal's structure and ground state.", "r²SCAN puts another form of this element lower, and its energy above the hull is measured from that."]}, "run_times": {"this_property": ["r²SCAN single point with electric field gradients, 2 runs (2 atoms): 13 s (13,328 k-points) and 24 s (34,656 k-points) on 4 vCPUs (Intel Xeon)."]}}